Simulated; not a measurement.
{"formula": "NbRh4Pt4", "space_group": "I4/mmm", "property": "optical response and colour of a metal", "method": {"name": "r²SCAN", "program": "dft", "known_error": "In our tests on 21 metals, its reflectance near 633 nm missed the measured one by 4 percentage points in the median, but by 19 to 28 in copper, TiN and AuAl₂, and in an earlier test by 38 in VN."}, "notes": ["The spectrum is that of independent particles, without local fields or spin–orbit coupling. The free electrons' damping isn't calculated, but taken as 0.1 eV. The transitions between bands are smeared by 0.1 eV, and their lifetimes, which would smooth peaks and dips, are left out.", "A reflectance is a flat surface's at normal incidence, and the colour is that of its mirror reflection in daylight. They and ε are means over polarisations. The film is free-standing and has that mean ε, and the sunlight is AM1.5G. The sphere is far smaller than the wavelength, and a value for a range is a mean over photon energy. The dip is the lowest clear local minimum from 390 to 750 nm, and its place is only rough.", "The lowest plasmon is taken as the first energy at which ε₁ rises through zero with an ε₂ under 2, or under 5 if that zero is sharp."], "values": {"unscreened_plasma_energy_of_free_electrons_eV": 5.53, "least_unscreened_plasma_energy_over_polarisations_eV": 5.48, "polarisation_of_plasmon_and_onset": "none, as they are those of the mean ε", "lowest_plasmon_eV": null, "interband_onset_eV": null, "reflectance_percent": {"450 nm": 69, "550 nm": 65, "633 nm": 66, "650 nm": 67}, "permittivity_at_633_nm": {"ε1": -8.8, "ε2": 33}, "dip_in_reflectance": {"wavelength_nm": 550, "reflectance_percent": 65}, "interband_ε2": {"0.5 eV": 134, "0.75 eV": 79, "1 eV": 63, "1.25 eV": 47, "1.5 eV": 41, "2 eV": 32, "3 eV": 24, "5 eV": 6.5}, "plasmonic_quality_−ε1/ε2_at_633_nm": 0.27, "colour_CIELAB": {"L*": 85, "a*": 2, "b*": -3, "C*": 4}, "sunlight_absorbed_by_an_opaque_piece_percent": 28, "daylight_through_a_10_nm_film_percent": 11, "width_of_hyperbolic_range_eV": 0.0, "absorption_of_a_small_sphere_in_water_um2_per_um3": {"400 to 700 nm": 7.8, "700 to 1350 nm": 2.8}, "mean_interband_ε2_from_800_to_2500_nm": 66}, "structure": {"cell": {"a": 8.287, "c": 3.863}, "sites": [["Nb", "2a", 0, 0, 0], ["Rh", "8h", 0.3385, 0.3385, 0], ["Pt", "8i", 0.3279, 0, 0]], "relaxed_in": "r²SCAN", "starting_structure": "a calculated one, made by putting other elements into a structure from the Materials Project or the Crystallography Open Database and relaxing it with the learned potential PET-OMat"}, "ground_state": {"method": "r²SCAN", "program": "dft", "energy_above_hull_meV_per_atom": 0, "magnetic_order": "none"}, "notes_on_the_results": {"notes": ["The free electrons' plasma energy is 5.53 eV (5.5 across c and 5.6 along c). The mean ε₁ first rises through zero at 9.25 eV, but with an ε₂ of 2.7 that is too damped to count as a plasmon. With such a loss a zero counts only if its width is under a fifth of its energy, and this one's width is more than that energy. The mean ε has no plasmon up to 24 eV.", "The mean ε₂ of the transitions between bands is already over 1 at 0.3 eV, the lowest energy that is looked at, so no onset is given.", "The absorption of a small sphere of it in water has no strong, clear peak between 0.5 and 5 eV, but rises to 73 μm² per μm³ by 5 eV. The sphere's plasmon needs ε₁ near −3.5 and a small ε₂."]}, "run_times": {"this_property": ["r²SCAN single point with independent-particle optics (9 atoms, 648 k-points, 167 bands, k·p interpolation between the k-points): 2.5 min on 4 vCPUs (AMD EPYC)."]}}